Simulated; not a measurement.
{"formula": "CsAgCu2Br4", "space_group": "I222", "property": "relaxed structure and formation energy", "method": {"name": "r²SCAN+rVV10", "program": "dft"}, "notes": ["A learned potential took the relaxation's first steps, and DFT finished it. No distortion of lower symmetry was looked for, except any that an order of spins or orbitals brings, so the crystal may be unstable against one.", "The hull is built from a list of measured and predicted phases of these elements, in the same method. Most of those were relaxed by a learned potential and then loosely by DFT, which in a few left the potential's cell as it was.", "In our tests the cohesive energies of 22 transition metals missed by 0.4 eV per atom on average, and a compound carries its elements' errors in proportion.", "The formation energy is relative to bcc Cs, fcc Ag, fcc Cu and solid Br₂.", "Our list of phases has no other structure of this formula, so none was compared.", "r²SCAN binds monovalent Cu in halides too weakly against divalent Cu and the metal, by 0.3 to 0.5 eV for each Cu atom in our tests against measurement. So it makes the real CuCl, CuBr and CuI unstable, and halides with less Cu too stable.", "r²SCAN+rVV10 puts Cu's and Ag's filled d levels too high, so such a compound's gap is typically 1 to 2 eV too narrow, and can close."], "values": {"formation_energy_eV_per_atom": -0.752, "energy_above_hull_meV_per_atom": 57, "cohesive_energy_eV_per_atom": 3.02, "band_gap_eV": 2.19, "gap_is_direct": false, "least_direct_gap_eV": 2.65, "density_g_per_cm3": 4.58, "volume_Å3_per_atom": 31.16, "magnetic_order": "none", "dimensions_of_bonding": 3, "is_polar": false, "nearest_neighbours_Å": {"Cu–Br": 2.26, "Ag–Br": 2.71, "Cs–Br": 3.58}, "neighbours": {"Cs": "8 Br (4 at 3.58 and 4 at 3.60 Å)", "Ag": "4 Br at 2.71 Å [AgBr₄ tetrahedron, angles 102 to 115°]", "Cu": "2 Br at 2.26 Å (168° apart) and 1 Cu at 2.55 Å", "Br": "1 Cu at 2.26 Å, 1 Ag at 2.71 Å (Cu–Br–Ag 94°) and 2 Cs at 3.58 and 3.60 Å"}, "shortest_distances_of_other_pairs_Å": {"Ag–Cu": 3.64}, "lowest_mixture_of_other_formulas": [{"formula": "CsCu2Br4", "space_group": "I4/m", "share_of_atoms": 0.583, "formation_energy_eV_per_atom": -0.904, "structure_is_from": "Alexandria"}, {"formula": "AgBr", "space_group": "Fm-3m", "share_of_atoms": 0.167, "formation_energy_eV_per_atom": -0.436, "structure_is_from": "the Materials Project"}, {"formula": "CsAgBr2", "space_group": "Cmcm", "share_of_atoms": 0.167, "formation_energy_eV_per_atom": -1.254, "structure_is_from": "the Materials Project"}, {"formula": "Cu", "share_of_atoms": 0.083}], "energy_above_that_mixture_meV_per_atom": 57}, "structure": {"cell": {"a": 6.815, "b": 8.437, "c": 8.671}, "sites": [["Cs", "2a", 0, 0, 0], ["Ag", "2c", 0, 0, 0.5], ["Cu", "4j", 0, 0.5, 0.1469], ["Br", "8k", 0.2496, 0.1738, 0.3247]], "relaxed_in": "r²SCAN+rVV10", "before_relaxation": {"source": "a calculated one from the Alexandria database", "space_group": "I222", "cell": {"a": 6.987, "b": 8.81, "c": 9.234}, "sites": [["Cs", "2a", 0, 0, 0], ["Ag", "2c", 0, 0, 0.5], ["Cu", "4j", 0, 0.5, 0.1427], ["Br", "8k", 0.2498, 0.1633, 0.3307]]}}, "notes_on_the_results": {"notes": ["No moments survive from a start with parallel spins.", "The band gap is indirect, from the zone-boundary point k = (0, 0, 1) to Γ. The least direct gap lies at Γ. Here k is in the reciprocal axes of the conventional cell."], "on_the_method": {"known_error": "On compounds with a large volume per atom in our tests, it missed measured formation enthalpies by 0.06 eV per atom and volumes by 1.7% on average. Its competing phases and elements may have used any of our builds. Put on one zero, their energies agreed within 0.13 meV per atom in nine of ten, but about one magnetic run in fifty ended in another state."}}, "run_times": {"relaxation_and_ground_state": ["The learned potential PET-MAD, first guess at the structure, which DFT may not use (8 atoms): 17 s on 4 vCPUs (AMD EPYC).", "r²SCAN+rVV10 single point, 2 runs (8 atoms): 19 s (45 k-points, spin-polarised) and 25 s (192 k-points) on 4 vCPUs (Intel Xeon).", "r²SCAN+rVV10 relaxation (8 atoms, 45 k-points, 6 steps): 26 s on 4 vCPUs (Intel Xeon).", "r²SCAN+rVV10 single point with band energies, 2 runs (8 atoms, 45 k-points): 14 s (bands at 8 k-points) and 36 s (bands at 51 k-points) on 4 vCPUs (Intel Xeon).", "Together these used 9.1 vCPU-minutes."]}}